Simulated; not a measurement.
{"material": "amorphous SiO₂/largely crystalline HfO₂ with an oxide layer of 75% Ta and 25% P", "family": "dipole layers between amorphous silica and largely crystalline hafnia", "design": {"dopant": "Ta", "codopant": "P", "share": 25}, "added_cations_1e14_per_cm2": {"P": 1.81, "Ta": 5.44}, "method": "Learned potentials made this structure. NEP89 quenched the two films, and PET-MAD relaxed them, and then, with every mass set to 25 u, melted the middle of the stack at 5000 K, held it at 3200 K for 4.5 ps, cooled it to 1400 K in 9 ps and then to 100 K, and relaxed it. r²SCAN at 500 eV (PAW, Γ point, dipole correction) then relaxed it for up to 12 steps, towards 0.12 eV/Å. Atoms tagged 0 stayed where the potentials put them, and those tagged 2 moved as one body. The undoped stacks' and crystalline oxides' values were calculated beforehand in the DFT code, with the same PAW files. A threshold shift is the vacuum step of a blank, which is the same stack with a layer of HfO₂, less this stack's. In trials with P alone, no chain of bonds joined the silica to the hafnia in 3 of 16 cells. The shift of such a cell is that of two separate faces with the oxide between them, and not of a bonded gate stack.", "check_against_measurements": "This method missed its check: for six elements, differences between mean shifts were 0.32 V off, where 0.25 was allowed and predicting no change gives 0.44. That supports a large change's direction, and not its size. The other quantities are unchecked.", "limits": "There is no silicon channel, gate metal or fixed charge, and the layer was put at the interface by hand. The potentials have no explicit long-range electrostatics. PET-MAD's energies favour large dipoles more than r²SCAN's do, so it probably exaggerates differences between layers. The slab's free faces can set its gap. The melt's height is fixed by an assumed volume for each oxide, which the added thickness mostly repeats.", "note": "This is one small glass. Its step scatters from glass to glass by 0.6 to 1.2 V, depending on the layer, so only the mean of many is a prediction. A state's shares are as the DFT code divides it among the atoms, and another division would give other shares.", "zero_of_the_shifts": "The blank only adds HfO₂ to HfO₂, which should shift nothing, yet its vacuum step lies 0.26 ± 0.05 V from that of the stack with no layer, for an unknown cause. So the zero of these shifts is unsure by about that much, and those from the blank were mostly more negative than the measured ones. This layer's mean shift is negative from the blank and positive from the stack with no layer, so the calculation doesn't show which way it moves a threshold.", "threshold_shift_of_all_cells_V": {"mean": -0.209, "standard_error": 0.077, "cells": 125, "mean_from_the_stack_with_no_layer": 0.042}, "r2SCAN": {"vacuum_step_hafnia_less_silica_eV": -1.454, "slab_gap_eV": 4.101, "highest_filled_state_shares": {"Si": 0.0, "O": 0.95, "Hf": 0.04, "Ta": 0.0, "P": 0.0}, "lowest_empty_state_shares": {"Si": 0.01, "O": 0.34, "Hf": 0.01, "Ta": 0.64, "P": 0.0}, "threshold_shift_V": -0.019, "largest_force_left_eV_per_angstrom": 0.089, "dopants": {"P": {"effective_coordination_number": 3.94, "oxygen_bond_angstrom": 1.53, "share_of_its_oxygens_on_Si": 0.25, "share_of_its_oxygens_on_Hf": 0.38}, "Ta": {"effective_coordination_number": 4.65, "oxygen_bond_angstrom": 1.903, "share_of_its_oxygens_on_Si": 0.18, "share_of_its_oxygens_on_Hf": 0.36}}, "Si_O_Si_bridges": 45, "oxygens_on_one_Si": 6, "O_O_bonds": 0}, "structure_from_the_learned_potentials": {"cell_angstrom": [10.5, 10.5, 30.0], "elements": "Si Si O O O O O Si O O Si O O O Si O O O Si O O Si Si O O O O Si O O O O Si O Si O Si O Si O O O O O Si O Si Si Si O O Si Si O O O O O O Si O O O O O Si O Si Si O Si O O O O Hf O Hf Hf Hf O O O O O O Hf Hf Hf O O O Hf Hf Hf O O O O O Hf O O O O Hf Hf O O Hf O Hf O O O Hf Hf O O O Hf Hf O O Hf O Hf Hf O Hf O Hf O O O O O O O O O O O O O Ta O O O O O O Ta O Ta Ta O O O O Ta Ta O O O P O O O O O P", "tags": "0001110101000000110010010001101100011110110111111000000001011011000101102221221221121121121221121121222211112222121212121211112221221111111122221111111111111111111111111111", "positions_angstrom": [[7.484, 8.54, 6.28], [7.099, 0.85, 6.269], [1.597, 6.34, 5.938], [5.513, 0.372, 12.01], [5.134, 4.469, 12.194], [8.256, 0.273, 11.557], [4.735, 9.194, 8.947], [1.814, 9.44, 11.598], [6.748, 2.186, 5.402], [0.501, 10.339, 11.209], [2.865, 2.581, 6.405], [6.34, 3.605, 7.513], [8.898, 7.745, 6.327], [1.711, 3.65, 5.968], [1.023, 4.974, 6.579], [5.766, 0.5, 7.168], [3.791, 4.208, 14.621], [9.295, 3.893, 13.716], [5.43, 6.338, 6.044], [4.28, 2.982, 5.765], [6.61, 2.51, 11.055], [6.027, 9.98, 8.419], [9.657, 0.68, 8.099], [10.016, 4.425, 9.929], [5.428, 6.012, 7.659], [2.886, 7.628, 7.895], [1.308, 4.886, 8.181], [4.638, 3.48, 13.386], [0.815, 6.46, 10.653], [9.919, 5.189, 6.388], [6.638, 0.326, 9.617], [9.976, 6.33, 12.992], [6.574, 5.019, 8.295], [10.076, 2.051, 8.893], [5.82, 3.424, 5.972], [1.683, 2.936, 10.246], [6.78, 0.882, 11.107], [3.751, 2.266, 12.768], [0.077, 7.283, 11.852], [6.456, 7.503, 5.614], [3.608, 1.184, 10.334], [5.763, 8.713, 15.894], [7.07, 8.876, 7.828], [3.725, 5.385, 16.953], [5.665, 3.834, 10.792], [6.529, 4.86, 9.895], [9.194, 5.444, 14.094], [3.966, 0.901, 11.904], [9.472, 9.872, 10.833], [3.097, 2.569, 8.004], [2.08, 8.963, 5.808], [1.762, 10.338, 6.639], [2.645, 7.499, 6.29], [8.332, 1.097, 7.288], [2.472, 10.2, 8.083], [7.482, 9.965, 5.468], [10.321, 6.966, 8.338], [2.515, 8.802, 10.285], [4.007, 6.961, 5.601], [0.381, 5.687, 9.296], [2.907, 10.298, 12.428], [2.395, 1.121, 5.884], [9.37, 10.042, 9.224], [4.305, 3.6, 9.958], [0.201, 0.15, 6.968], [9.241, 6.435, 7.217], [7.943, 5.784, 7.908], [0.051, 2.895, 10.236], [3.154, 8.936, 8.816], [9.41, 8.298, 11.278], [3.118, 2.57, 9.604], [5.884, 4.93, 5.316], [5.684, 4.201, 22.668], [5.686, 7.702, 22.661], [8.212, 0.708, 22.862], [0.304, 7.637, 20.589], [8.209, 7.706, 22.859], [4.427, 0.701, 24.245], [5.645, 0.682, 20.477], [9.677, 4.204, 24.257], [2.957, 7.698, 22.852], [7.176, 6.425, 17.126], [1.91, 0.585, 19.231], [0.437, 0.714, 22.664], [4.408, 2.303, 20.769], [1.594, 5.944, 20.965], [4.429, 4.199, 24.25], [8.278, 2.593, 19.127], [2.904, 9.256, 19.443], [5.717, 2.453, 24.625], [10.089, 1.504, 18.449], [0.433, 4.201, 22.674], [9.678, 7.704, 24.246], [8.184, 5.812, 18.901], [0.244, 4.242, 20.508], [3.278, 2.447, 24.68], [1.562, 9.391, 21.072], [1.628, 4.109, 19.071], [0.469, 9.456, 24.608], [8.043, 1.65, 14.454], [1.846, 9.452, 23.141], [0.435, 7.7, 22.663], [2.961, 0.704, 22.854], [3.279, 9.449, 24.666], [5.979, 9.095, 18.578], [0.35, 0.774, 20.502], [5.616, 4.064, 20.58], [6.456, 5.928, 20.975], [8.528, 5.959, 24.678], [9.681, 0.705, 24.248], [5.688, 0.711, 22.666], [1.842, 2.451, 23.154], [7.642, 7.636, 19.537], [5.717, 9.452, 24.612], [4.392, 9.517, 20.765], [7.094, 5.954, 23.15], [2.974, 2.49, 19.339], [8.209, 4.205, 22.871], [5.625, 0.961, 16.168], [3.279, 5.954, 24.676], [5.756, 7.852, 20.49], [7.096, 9.456, 23.149], [1.65, 2.455, 20.987], [9.746, 9.5, 20.088], [8.089, 9.501, 18.958], [6.92, 2.465, 20.97], [4.426, 7.699, 24.24], [1.841, 5.949, 23.153], [8.53, 9.455, 24.677], [2.709, 5.86, 18.738], [0.468, 5.956, 24.624], [7.093, 2.455, 23.156], [3.353, 9.232, 17.403], [9.612, 2.43, 20.728], [9.541, 6.048, 20.538], [1.359, 5.918, 17.101], [1.581, 7.715, 19.059], [7.953, 2.627, 17.043], [6.948, 9.552, 21.027], [4.076, 7.24, 19.517], [8.53, 2.454, 24.684], [5.717, 5.953, 24.617], [0.469, 2.451, 24.627], [2.958, 4.2, 22.868], [2.437, 2.266, 17.292], [9.681, 2.011, 13.668], [9.492, 4.238, 18.847], [0.808, 10.372, 16.405], [1.248, 8.214, 12.498], [9.634, 6.87, 17.746], [0.379, 7.844, 15.802], [9.93, 5.576, 15.578], [0.77, 1.607, 16.943], [0.241, 2.323, 15.246], [5.02, 9.93, 17.217], [6.832, 7.16, 15.526], [8.303, 8.314, 14.918], [4.487, 0.779, 18.704], [5.614, 3.914, 16.339], [8.736, 9.788, 17.066], [6.717, 2.361, 15.706], [9.74, 9.39, 15.533], [5.205, 6.127, 15.115], [4.043, 4.385, 19.407], [5.974, 2.906, 14.005], [4.564, 4.916, 15.814], [6.939, 4.186, 19.047], [10.099, 2.346, 11.737], [10.001, 0.054, 14.047], [7.262, 0.808, 19.092], [7.665, 5.877, 14.283], [0.1, 6.538, 16.609]]}, "structure_after_r2SCAN": {"cell_angstrom": [10.5, 10.5, 30.0], "elements": "Si Si O O O O O Si O O Si O O O Si O O O Si O O Si Si O O O O Si O O O O Si O Si O Si O Si O O O O O Si O Si Si Si O O Si Si O O O O O O Si O O O O O Si O Si Si O Si O O O O Hf O Hf Hf Hf O O O O O O Hf Hf Hf O O O Hf Hf Hf O O O O O Hf O O O O Hf Hf O O Hf O Hf O O O Hf Hf O O O Hf Hf O O Hf O Hf Hf O Hf O Hf O O O O O O O O O O O O O Ta O O O O O O Ta O Ta Ta O O O O Ta Ta O O O P O O O O O P", "tags": "0001110101000000110010010001101100011110110111111000000001011011000101102221221221121121121221121121222211112222121212121211112221221111111122221111111111111111111111111111", "positions_angstrom": [[7.484, 8.54, 6.28], [7.099, 0.85, 6.269], [1.597, 6.34, 5.938], [5.574, 0.391, 12.02], [5.196, 4.534, 12.096], [8.309, 0.261, 11.515], [4.735, 9.194, 8.947], [1.875, 9.522, 11.59], [6.748, 2.186, 5.402], [0.56, 10.379, 11.133], [2.865, 2.581, 6.405], [6.34, 3.605, 7.513], [8.898, 7.745, 6.327], [1.711, 3.65, 5.968], [1.023, 4.974, 6.579], [5.766, 0.5, 7.168], [4.116, 4.397, 14.543], [9.508, 3.912, 13.77], [5.43, 6.338, 6.044], [4.28, 2.982, 5.765], [6.648, 2.507, 10.987], [6.027, 9.98, 8.419], [9.657, 0.68, 8.099], [10.052, 4.469, 9.928], [5.428, 6.012, 7.659], [2.886, 7.628, 7.895], [1.308, 4.886, 8.181], [4.834, 3.55, 13.322], [0.96, 6.514, 10.576], [9.919, 5.189, 6.388], [6.654, 0.311, 9.612], [10.248, 6.258, 12.874], [6.574, 5.019, 8.295], [10.076, 2.051, 8.893], [5.82, 3.424, 5.972], [1.735, 2.986, 10.212], [6.832, 0.881, 11.091], [3.884, 2.326, 12.809], [0.228, 7.316, 11.789], [6.456, 7.503, 5.614], [3.672, 1.243, 10.358], [6.237, 9.006, 15.502], [7.07, 8.876, 7.828], [4.2, 5.667, 16.771], [5.727, 3.842, 10.735], [6.603, 4.882, 9.884], [9.479, 5.48, 14.041], [4.044, 0.96, 11.926], [9.53, 9.874, 10.805], [3.097, 2.569, 8.004], [2.08, 8.963, 5.808], [1.762, 10.338, 6.639], [2.645, 7.499, 6.29], [8.332, 1.097, 7.288], [2.472, 10.2, 8.083], [7.482, 9.965, 5.468], [10.321, 6.966, 8.338], [2.572, 8.841, 10.303], [4.007, 6.961, 5.601], [0.419, 5.716, 9.283], [2.942, 10.393, 12.441], [2.395, 1.121, 5.884], [9.388, 10.023, 9.199], [4.369, 3.636, 9.889], [0.201, 0.15, 6.968], [9.241, 6.435, 7.217], [7.943, 5.784, 7.908], [0.107, 2.94, 10.176], [3.154, 8.936, 8.816], [9.514, 8.3, 11.258], [3.173, 2.603, 9.594], [5.884, 4.93, 5.316], [6.235, 4.447, 22.311], [6.237, 7.948, 22.304], [8.762, 0.954, 22.505], [0.796, 7.914, 20.228], [8.759, 7.952, 22.502], [4.978, 0.947, 23.888], [6.13, 0.907, 20.155], [10.228, 4.45, 23.9], [3.508, 7.944, 22.495], [7.573, 6.724, 16.909], [2.276, 0.808, 18.749], [0.988, 0.96, 22.307], [4.934, 2.542, 20.403], [2.131, 6.19, 20.583], [4.98, 4.445, 23.894], [8.752, 2.827, 18.796], [3.449, 9.532, 19.11], [6.268, 2.699, 24.268], [10.488, 1.662, 18.149], [0.984, 4.448, 22.317], [10.228, 7.951, 23.889], [8.607, 6.06, 18.674], [0.72, 4.484, 20.174], [3.829, 2.693, 24.323], [2.105, 9.673, 20.711], [2.091, 4.291, 18.756], [1.02, 9.702, 24.251], [8.324, 1.621, 14.273], [2.396, 9.698, 22.784], [0.986, 7.946, 22.306], [3.512, 0.95, 22.498], [3.829, 9.695, 24.309], [6.477, 9.295, 18.245], [0.833, 1.018, 20.159], [6.114, 4.293, 20.238], [7.035, 6.155, 20.577], [9.078, 6.206, 24.322], [10.232, 0.951, 23.892], [6.239, 0.958, 22.309], [2.392, 2.698, 22.797], [8.174, 7.919, 19.26], [6.268, 9.698, 24.256], [4.914, 9.73, 20.491], [7.644, 6.2, 22.793], [3.47, 2.736, 18.993], [8.76, 4.451, 22.514], [5.986, 1.294, 16.046], [3.83, 6.2, 24.32], [6.262, 8.1, 20.149], [7.647, 9.702, 22.792], [2.192, 2.623, 20.639], [10.244, 9.739, 19.791], [8.575, 9.769, 18.664], [7.443, 2.71, 20.633], [4.977, 7.945, 23.883], [2.392, 6.195, 22.796], [9.081, 9.701, 24.32], [3.154, 6.116, 18.511], [1.018, 6.202, 24.268], [7.644, 2.701, 22.799], [3.852, 9.402, 17.054], [10.124, 2.676, 20.408], [10.067, 6.298, 20.248], [1.768, 6.032, 16.903], [2.077, 7.996, 18.718], [8.418, 2.882, 16.735], [7.471, 9.818, 20.68], [4.57, 7.506, 19.216], [9.08, 2.7, 24.327], [6.268, 6.199, 24.26], [1.02, 2.697, 24.271], [3.508, 4.446, 22.511], [2.965, 2.462, 16.955], [9.981, 2.066, 13.589], [9.929, 4.496, 18.565], [1.319, 10.422, 16.129], [1.332, 8.285, 12.487], [10.097, 7.128, 17.537], [0.862, 7.893, 15.51], [10.251, 5.679, 15.487], [1.324, 1.644, 16.762], [0.65, 2.34, 15.105], [5.505, 10.114, 16.879], [7.24, 7.37, 15.27], [8.802, 8.369, 14.683], [4.848, 0.864, 18.48], [6.104, 4.239, 16.062], [9.202, 9.964, 16.762], [7.119, 2.608, 15.465], [10.247, 9.468, 15.301], [5.536, 6.411, 14.85], [4.487, 4.638, 19.163], [6.239, 2.982, 13.783], [4.985, 5.193, 15.599], [7.383, 4.4, 18.689], [10.183, 2.395, 11.667], [10.399, 0.134, 13.827], [7.68, 1.056, 18.729], [7.957, 5.947, 14.146], [0.526, 6.672, 16.407]]}, "run_times": ["melt and quench of 2 cells with the learned potential PET-MAD, 64 runs (172 atoms): 3,131 to 8,071 s each on 4 vCPUs (AMD EPYC).", "r²SCAN relaxation, 128 runs (172 atoms): 114 to 1,486 s each on 16 vCPUs (AMD EPYC, Intel Xeon).", "HSE06 single point, 4 runs (172 atoms): 612 to 1,026 s each on 16 vCPUs (AMD EPYC, Intel Xeon)."]}